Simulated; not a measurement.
{"formula": "Na3Cd2AuO6", "space_group": "C2/m", "property": "relaxed structure and formation energy", "method": {"name": "r²SCAN", "program": "our DFT code", "known_error": "On oxides and halides in our tests, it missed measured formation enthalpies by 0.07 eV per atom and volumes by 1% on average. Its competing phases and elements may have used any of our builds. Put on one zero, their energies agreed within 0.13 meV per atom in nine of ten, but about one magnetic run in fifty ended in another state."}, "notes": ["A learned potential took the relaxation's first steps, and DFT finished it. No distortion of lower symmetry was looked for, except any that an order of spins or orbitals brings, so the crystal may be unstable against one.", "The values with spin–orbit coupling rest on a further run, with no atom moved. All the others leave it out. In our tests on six compounds, our DFT code and VASP differed by 0.01 eV per atom on average in the coupling's effect on the formation energy.", "The hull is built from a list of measured and predicted phases of these elements, in the same method. Most of those were relaxed by a learned potential and then loosely by DFT, which in a few left the potential's cell as it was.", "In our tests the cohesive energies of 22 transition metals missed by 0.4 eV per atom on average, and a compound carries its elements' errors in proportion.", "A label such as Na1 counts that element's sites, in the structure's order.", "The formation energy is relative to bcc Na, hcp Cd, fcc Au and O₂ molecules.", "Our list of phases has no other structure of this formula, so none was compared.", "The gap of an oxide of Zn, Cd, In or tetravalent Sn in r²SCAN is often half the real one."], "values": {"formation_energy_eV_per_atom": -1.172, "energy_above_hull_meV_per_atom": 0, "cohesive_energy_eV_per_atom": 3.33, "band_gap_eV": 1.78, "gap_is_direct": false, "least_direct_gap_eV": 1.97, "density_g_per_cm3": 6.5, "volume_Å3_per_atom": 12.5, "magnetic_order": "none", "formation_energy_with_spin_orbit_eV_per_atom": -1.188, "band_gap_with_spin_orbit_eV": 1.82, "least_direct_gap_with_spin_orbit_eV": 2.01, "dimensions_of_bonding": 3, "is_polar": false, "nearest_neighbours_Å": {"Au–O": 2.03, "Cd–O": 2.3, "Na–O": 2.34}, "neighbours": {"Na1": "6 O (4 at 2.34 and 2 at 2.65 Å) [NaO₆ octahedron, uneven bonds, angles 77 to 103°]", "Na2": "6 O (4 at 2.35 and 2 at 2.61 Å) [NaO₆ octahedron, uneven bonds, angles 76 to 98°]", "Cd": "6 O (2 at 2.30, 2 at 2.32 and 2 at 2.35 Å) [CdO₆ octahedron, angles 75 to 98°]", "Au": "6 O (2 at 2.03 and 4 at 2.04 Å) [AuO₆ octahedron]", "O1": "1 Au at 2.03 Å, 2 Cd at 2.30 Å and 3 Na (2 at 2.35 and 1 at 2.65 Å)", "O2": "1 Au at 2.04 Å, 2 Cd at 2.32 and 2.35 Å and 3 Na (1 at 2.34, 1 at 2.35 and 1 at 2.61 Å)"}, "shortest_distances_of_other_pairs_Å": {"Na–Na": 3.23, "Na–Au": 3.26, "Na–Cd": 3.26, "Cd–Au": 3.28, "Cd–Cd": 3.28}, "lowest_mixture_of_other_formulas": [{"formula": "Na3AuO3", "space_group": "P4_2/mnm", "share_of_atoms": 0.389, "formation_energy_eV_per_atom": -1.205, "structure_is_from": "the Materials Project"}, {"formula": "CdO", "space_group": "Fm-3m", "share_of_atoms": 0.333, "formation_energy_eV_per_atom": -1.257, "structure_is_from": "the Materials Project"}, {"formula": "NaO2", "space_group": "Pnnm", "share_of_atoms": 0.167, "formation_energy_eV_per_atom": -0.856, "structure_is_from": "the Materials Project"}, {"formula": "NaAuO2", "space_group": "P2_1/c", "share_of_atoms": 0.111, "formation_energy_eV_per_atom": -0.905, "structure_is_by_analogy": true}], "energy_above_that_mixture_meV_per_atom": -41}, "structure": {"cell": {"a": 5.71, "b": 9.835, "c": 5.688, "beta": 110.12}, "sites": [["Na", "2a", 0, 0, 0], ["Na", "4g", 0, 0.3359, 0], ["Cd", "4h", 0, 0.1669, 0.5], ["Au", "2d", 0, 0.5, 0.5], ["O", "4i", 0.276, 0, 0.7098], ["O", "8j", 0.2191, 0.3523, 0.7182]], "relaxed_in": "r²SCAN", "before_relaxation": {"source": "a calculated one from the Alexandria database", "space_group": "C2/m", "cell": {"a": 5.812, "b": 10.011, "c": 5.789, "beta": 110.16}, "sites": [["Na", "2a", 0, 0, 0], ["Na", "4g", 0, 0.3375, 0], ["Cd", "4h", 0, 0.1674, 0.5], ["Au", "2d", 0, 0.5, 0.5], ["O", "4i", 0.2751, 0, 0.7086], ["O", "8j", 0.2192, 0.3521, 0.7187]]}}, "notes_on_the_results": {"notes": ["Through its 6 O, each Na shares edges with 6 Na, 4 Cd and 2 Au, and corners with 4 Cd and 2 Au. Through its 6 O, Cd shares edges with 6 Na, 3 Cd and 3 Au, and corners with 6 Na. Through its 6 O, Au shares edges with 6 Na and 6 Cd, and corners with 6 Na.", "The relaxed crystal is itself among the listed phases, one from Alexandria.", "No moments survive from a start with parallel spins.", "The band gap is indirect, from the zone-boundary point k = (0.5, 0.5, −0.5) to the zone-boundary point k = (0, 1, 0.5). The least direct gap lies at the zone-boundary point k = (0.5, 0.5, −0.5). Here k is in the reciprocal axes of the conventional cell."]}, "run_times": {"relaxation_and_ground_state": ["The learned potential PET-MAD, first guess at the structure, which DFT may not use (12 atoms): 13 s on 4 vCPUs (AMD EPYC).", "Our DFT code, r²SCAN single point, 3 runs (12 atoms): from 8 s (36 k-points) to 22 s (256 k-points) on 4 vCPUs (Intel Xeon), summing to 42 s.", "Our DFT code, r²SCAN relaxation (12 atoms, 63 k-points, 4 steps): 11 s on 4 vCPUs (Intel Xeon).", "Our DFT code, r²SCAN single point with band energies (12 atoms, 4×4×4 k-mesh, bands at 135 k-points): 15 s on 16 vCPUs (Intel Xeon).", "Our DFT code, r²SCAN single point with band energies (12 atoms, 4×4×4 k-mesh, bands at 43 k-points): 12 s on 4 vCPUs (Intel Xeon).", "Our DFT code, r²SCAN+SOC single point with band energies (12 atoms, 36 k-points, bands at 12 k-points): 9 s on 16 vCPUs (Intel Xeon).", "Together these used 12 vCPU-minutes."]}}